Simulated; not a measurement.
{"material": "monolayer GeSe on In(001)", "family": "contacts to monolayer semiconductors", "design": {"channel": "GeSe", "contact": "In", "face": "(001)"}, "system": "monolayer GeSe on In(001)", "channel": "GeSe", "contact": "In", "contact_structure": "body-centred tetragonal", "contact_face": "(001)", "method": "One unstrained sheet on a slab of the contact, relaxed in r²SCAN+rVV10 by our DFT code, with 0.1 eV of Gaussian smearing, from a structure that the learned potential PET-MAD had chosen and relaxed. The free sheet's HSE06 band edges, with spin–orbit shifts from r²SCAN in VASP, are placed by the electrostatic potential at the sheet's innermost atoms. The values are the cells' weighted mean.", "check_against_measurements": {"summary": "Against published spectra of 18 monolayers on clean conductors (such as those of Bruix et al.), hole barriers were 0.20 eV off (root mean square, and 0.64 at worst), and the change from one channel to another 0.13 eV off, while three monolayer transistors' electron barriers (Xing et al. and Liu et al.) were 0.16 to 0.63 eV under the calculated ones. The change from one contact to another is much less sure: in those spectra it was 0.23 eV off, no better than predicting no change (0.20), and in devices, mostly of thicker flakes that were calculated as one sheet, it was 0.34 eV off against 0.42, a gain that rests on one laboratory's series, with only 5 of 14 large calculated changes measured at half their size or more. One more measured contact gave no result, as its relaxation didn't settle. A later comparison, with one spectrum each of MoSSe, WSSe, PtTe₂, phosphorene, arsenene and PbI₂ (such as that of Sakano et al.), was worse: their hole barriers were 0.38 eV off (0.73 for phosphorene), and a change of channel 0.41 eV, against 0.73 for predicting none. Beyond those, only the dichalcogenides of Mo and W, PtSe₂, InSe and GaSe were compared. The other properties, the metallic compounds and most of the other contacts weren't.", "properties": {"electron barrier": {"bar": "missed, with an error of 0.23 eV in a change of contact in spectra, against 0.20 for predicting no change, though it met the bar in devices and, over all the spectra, for a change of channel", "least_change_taken_as_resolved": "0.45 eV"}, "hole barrier": {"bar": "missed, with an error of 0.23 eV in a change of contact in spectra, against 0.20 for predicting no change, though it met the bar in devices and, over all the spectra, for a change of channel", "least_change_taken_as_resolved": "0.45 eV"}}, "failed": {"a barrier's change between two contacts, against spectra": "an error in a change of 0.23 eV, against a bar of 0.40 and 0.20 for predicting no change, though it beat that against devices"}}, "limits": "This is an ideal, clean and static contact to an undoped sheet, unlike a metal that is evaporated straight onto one. The free sheet's edges are moved rigidly, which leaves out the contact's screening of the gap and the mixing of their states. Barriers read from transistors can be far lower. Only pure Fe, Co and Ni have spin, and no charge density wave is looked for, though a contact's free top layer can relax into one. The sheet can shift one thin slab's work function by up to about 0.3 eV.", "definitions": "The electron barrier is the sheet's conduction edge less the Fermi level, and the hole barrier the Fermi level less its valence edge. The spacing is between the two facing planes of atoms. The work of separation parts the two without letting either relax.", "free_sheet": {"structure": "puckered", "lattice_A": [3.768, 4.628], "ionisation_energy_eV": 5.114, "electron_affinity_eV": 3.244}, "values": {"electron_barrier_eV": 0.741, "hole_barrier_eV": 1.13, "work_function_of_slab_underside_eV": 4.042, "vacuum_level_change_on_adding_sheet_eV": 0.093, "rigid_work_of_separation_J_per_m2": 0.492, "spacing_between_outer_planes_A": 3.099}, "cells": [{"contact_thickness": "4 planes", "contact_strains": [0.0194, -0.0039], "area_A2": 104.64, "weight": 0.5, "values": {"electron_barrier_eV": 0.733, "hole_barrier_eV": 1.137, "work_function_of_slab_underside_eV": 4.043, "vacuum_level_change_on_adding_sheet_eV": 0.083, "rigid_work_of_separation_J_per_m2": 0.488, "spacing_between_outer_planes_A": 3.107}, "largest_force_eV_per_A": 0.038, "structure_from_learned_potential": {"cell_A": [[0.0, 4.628, 0.0], [-22.61, 0.0, 0.0], [0.0, 0.0, 27.121]], "symbols": ["Ge", "Ge", "Se", "Se", "Ge", "Ge", "Se", "Se", "Ge", "Ge", "Se", "Se", "Ge", "Ge", "Se", "Se", "Ge", "Ge", "Se", "Se", "Ge", "Ge", "Se", "Se", "In", "In", "In", "In", "In", "In", "In", "In", "In", "In", "In", "In", "In", "In", "In", "In", "In", "In", "In", "In", "In", "In", "In", "In", "In", "In", "In", "In", "In", "In", "In", "In", "In", "In", "In", "In", "In", "In", "In", "In"], "positions_A": [[-39.918, 1.173, 17.312], [-38.017, 3.5, 20.026], [-39.906, 1.805, 19.807], [-38.048, 4.083, 17.519], [-36.157, 1.164, 17.248], [-34.296, 3.5, 20.024], [-36.154, 1.795, 19.771], [-34.268, 4.083, 17.517], [-32.396, 1.174, 17.308], [-30.548, 3.521, 20.069], [-32.401, 1.806, 19.804], [-30.499, 4.085, 17.563], [-28.63, 1.17, 17.41], [-26.757, 3.525, 20.117], [-28.635, 1.823, 19.876], [-26.732, 4.089, 17.607], [-24.85, 1.169, 17.455], [-22.948, 3.525, 20.12], [-24.849, 1.828, 19.914], [-22.971, 4.088, 17.61], [-21.072, 1.169, 17.417], [-19.155, 3.52, 20.074], [-21.063, 1.822, 19.883], [-19.207, 4.084, 17.568], [-2.254, 2.091, 14.604], [-0.056, -0.215, 14.281], [-6.644, 2.19, 14.622], [-4.459, -0.209, 14.28], [-11.175, 2.439, 14.66], [-8.928, -0.004, 14.229], [-15.959, 2.436, 14.665], [-13.572, 0.189, 14.229], [-20.477, 2.182, 14.625], [-18.201, -0.012, 14.227], [0.0, 2.314, 11.894], [-20.349, 0.0, 11.894], [-4.522, 2.314, 11.894], [-2.261, 0.0, 11.894], [-9.044, 2.314, 11.894], [-6.783, 0.0, 11.894], [-13.566, 2.314, 11.894], [-11.305, 0.0, 11.894], [-18.088, 2.314, 11.894], [-15.827, 0.0, 11.894], [-20.349, 2.314, 9.462], [-18.088, 0.0, 9.462], [-2.261, 2.314, 9.462], [0.0, 0.0, 9.462], [-6.783, 2.314, 9.462], [-4.522, 0.0, 9.462], [-11.305, 2.314, 9.462], [-9.044, 0.0, 9.462], [-15.827, 2.314, 9.462], [-13.566, 0.0, 9.462], [-18.088, 2.314, 7.0], [-15.827, 0.0, 7.0], [0.0, 2.314, 7.0], [-20.349, 0.0, 7.0], [-4.522, 2.314, 7.0], [-2.261, 0.0, 7.0], [-9.044, 2.314, 7.0], [-6.783, 0.0, 7.0], [-13.566, 2.314, 7.0], [-11.305, 0.0, 7.0]]}, "structure_after_dft": {"cell_A": [[0.0, 4.628, 0.0], [-22.61, 0.0, 0.0], [0.0, 0.0, 27.121]], "symbols": ["Ge", "Ge", "Se", "Se", "Ge", "Ge", "Se", "Se", "Ge", "Ge", "Se", "Se", "Ge", "Ge", "Se", "Se", "Ge", "Ge", "Se", "Se", "Ge", "Ge", "Se", "Se", "In", "In", "In", "In", "In", "In", "In", "In", "In", "In", "In", "In", "In", "In", "In", "In", "In", "In", "In", "In", "In", "In", "In", "In", "In", "In", "In", "In", "In", "In", "In", "In", "In", "In", "In", "In", "In", "In", "In", "In"], "positions_A": [[-39.918, 1.236, 17.362], [-38.031, 3.568, 20.034], [-39.918, 1.848, 19.875], [-38.047, 4.122, 17.54], [-36.157, 1.234, 17.327], [-34.282, 3.568, 20.032], [-36.157, 1.851, 19.849], [-34.268, 4.122, 17.537], [-32.396, 1.237, 17.358], [-30.524, 3.558, 20.063], [-32.397, 1.848, 19.872], [-30.5, 4.116, 17.564], [-28.632, 1.226, 17.412], [-26.745, 3.545, 20.086], [-28.627, 1.84, 19.907], [-26.736, 4.114, 17.58], [-24.853, 1.218, 17.427], [-22.96, 3.545, 20.086], [-24.852, 1.835, 19.916], [-22.968, 4.115, 17.579], [-21.072, 1.226, 17.412], [-19.182, 3.557, 20.064], [-21.078, 1.84, 19.907], [-19.204, 4.116, 17.565], [-2.259, 2.156, 14.408], [-0.041, -0.172, 14.349], [-6.711, 2.2, 14.415], [-4.476, -0.169, 14.348], [-11.272, 2.318, 14.404], [-8.98, -0.062, 14.313], [-15.867, 2.309, 14.412], [-13.568, -0.018, 14.278], [-20.416, 2.195, 14.413], [-18.153, -0.073, 14.313], [0.0, 2.314, 11.896], [-20.349, 0.0, 11.896], [-4.522, 2.314, 11.896], [-2.261, 0.0, 11.896], [-9.044, 2.314, 11.896], [-6.783, 0.0, 11.896], [-13.566, 2.314, 11.896], [-11.305, 0.0, 11.896], [-18.088, 2.314, 11.896], [-15.827, 0.0, 11.896], [-20.349, 2.314, 9.475], [-18.088, 0.0, 9.475], [-2.261, 2.314, 9.475], [0.0, 0.0, 9.475], [-6.783, 2.314, 9.475], [-4.522, 0.0, 9.475], [-11.305, 2.314, 9.475], [-9.044, 0.0, 9.475], [-15.827, 2.314, 9.475], [-13.566, 0.0, 9.475], [-18.088, 2.314, 7.03], [-15.827, 0.0, 7.03], [0.0, 2.314, 7.03], [-20.349, 0.0, 7.03], [-4.522, 2.314, 7.03], [-2.261, 0.0, 7.03], [-9.044, 2.314, 7.03], [-6.783, 0.0, 7.03], [-13.566, 2.314, 7.03], [-11.305, 0.0, 7.03]]}}, {"contact_thickness": "5 planes", "contact_strains": [0.0194, -0.0039], "area_A2": 104.64, "weight": 0.5, "values": {"electron_barrier_eV": 0.748, "hole_barrier_eV": 1.122, "work_function_of_slab_underside_eV": 4.04, "vacuum_level_change_on_adding_sheet_eV": 0.103, "rigid_work_of_separation_J_per_m2": 0.495, "spacing_between_outer_planes_A": 3.09}, "largest_force_eV_per_A": 0.035, "structure_from_learned_potential": {"cell_A": [[0.0, 4.628, 0.0], [-22.61, 0.0, 0.0], [0.0, 0.0, 29.589]], "symbols": ["Ge", "Ge", "Se", "Se", "Ge", "Ge", "Se", "Se", "Ge", "Ge", "Se", "Se", "Ge", "Ge", "Se", "Se", "Ge", "Ge", "Se", "Se", "Ge", "Ge", "Se", "Se", "In", "In", "In", "In", "In", "In", "In", "In", "In", "In", "In", "In", "In", "In", "In", "In", "In", "In", "In", "In", "In", "In", "In", "In", "In", "In", "In", "In", "In", "In", "In", "In", "In", "In", "In", "In", "In", "In", "In", "In", "In", "In", "In", "In", "In", "In", "In", "In", "In", "In"], "positions_A": [[-27.618, 3.521, 19.905], [-25.708, 5.875, 22.563], [-27.614, 4.175, 22.366], [-25.751, 6.437, 20.058], [-23.854, 3.529, 19.824], [-21.941, 5.86, 22.509], [-23.84, 4.164, 22.306], [-21.99, 6.436, 20.006], [-20.092, 3.515, 19.727], [-18.215, 5.848, 22.484], [-20.084, 4.148, 22.241], [-18.205, 6.436, 19.979], [-16.325, 3.522, 19.745], [-14.479, 5.866, 22.52], [-16.33, 4.151, 22.251], [-14.428, 6.435, 20.018], [-12.561, 3.524, 19.852], [-10.699, 5.875, 22.572], [-12.568, 4.168, 22.324], [-10.663, 6.436, 20.066], [-8.789, 3.519, 19.917], [-6.896, 5.876, 22.589], [-8.789, 4.176, 22.375], [-6.902, 6.439, 20.081], [-2.352, 2.234, 16.707], [-0.139, 0.048, 17.106], [-6.801, 2.113, 16.742], [-4.601, -0.158, 17.068], [-11.228, 2.178, 16.722], [-9.0, -0.188, 17.064], [-15.75, 2.403, 16.696], [-13.424, -0.028, 17.09], [-20.394, 2.464, 16.702], [-18.051, 0.186, 17.08], [0.0, 2.314, 14.372], [-20.349, 0.0, 14.372], [-4.522, 2.314, 14.372], [-2.261, 0.0, 14.372], [-9.044, 2.314, 14.372], [-6.783, 0.0, 14.372], [-13.566, 2.314, 14.372], [-11.305, 0.0, 14.372], [-18.088, 2.314, 14.372], [-15.827, 0.0, 14.372], [-20.349, 2.314, 11.907], [-18.088, 0.0, 11.907], [-2.261, 2.314, 11.907], [0.0, 0.0, 11.907], [-6.783, 2.314, 11.907], [-4.522, 0.0, 11.907], [-11.305, 2.314, 11.907], [-9.044, 0.0, 11.907], [-15.827, 2.314, 11.907], [-13.566, 0.0, 11.907], [-18.088, 2.314, 9.458], [-15.827, 0.0, 9.458], [0.0, 2.314, 9.458], [-20.349, 0.0, 9.458], [-4.522, 2.314, 9.458], [-2.261, 0.0, 9.458], [-9.044, 2.314, 9.458], [-6.783, 0.0, 9.458], [-13.566, 2.314, 9.458], [-11.305, 0.0, 9.458], [-15.827, 2.314, 7.0], [-13.566, 0.0, 7.0], [-20.349, 2.314, 7.0], [-18.088, 0.0, 7.0], [-2.261, 2.314, 7.0], [0.0, 0.0, 7.0], [-6.783, 2.314, 7.0], [-4.522, 0.0, 7.0], [-11.305, 2.314, 7.0], [-9.044, 0.0, 7.0]]}, "structure_after_dft": {"cell_A": [[0.0, 4.628, 0.0], [-22.61, 0.0, 0.0], [0.0, 0.0, 29.589]], "symbols": ["Ge", "Ge", "Se", "Se", "Ge", "Ge", "Se", "Se", "Ge", "Ge", "Se", "Se", "Ge", "Ge", "Se", "Se", "Ge", "Ge", "Se", "Se", "Ge", "Ge", "Se", "Se", "In", "In", "In", "In", "In", "In", "In", "In", "In", "In", "In", "In", "In", "In", "In", "In", "In", "In", "In", "In", "In", "In", "In", "In", "In", "In", "In", "In", "In", "In", "In", "In", "In", "In", "In", "In", "In", "In", "In", "In", "In", "In", "In", "In", "In", "In", "In", "In", "In", "In"], "positions_A": [[-27.624, 3.569, 19.885], [-25.723, 5.893, 22.523], [-27.62, 4.181, 22.381], [-25.757, 6.458, 20.02], [-23.855, 3.568, 19.815], [-21.958, 5.9, 22.474], [-23.847, 4.184, 22.325], [-21.99, 6.455, 19.978], [-20.092, 3.559, 19.748], [-18.209, 5.902, 22.455], [-20.085, 4.188, 22.275], [-18.203, 6.46, 19.96], [-16.322, 3.563, 19.76], [-14.456, 5.9, 22.485], [-16.328, 4.188, 22.282], [-14.42, 6.459, 19.988], [-12.555, 3.572, 19.838], [-10.683, 5.893, 22.532], [-12.563, 4.184, 22.341], [-10.656, 6.46, 20.027], [-8.784, 3.569, 19.891], [-6.898, 5.89, 22.55], [-8.788, 4.181, 22.386], [-6.902, 6.46, 20.041], [-2.33, 2.227, 16.768], [-0.066, -0.013, 16.881], [-6.797, 2.178, 16.788], [-4.572, -0.097, 16.886], [-11.249, 2.203, 16.777], [-9.018, -0.11, 16.881], [-15.777, 2.285, 16.726], [-13.503, -0.044, 16.882], [-20.369, 2.335, 16.731], [-18.054, 0.03, 16.903], [0.0, 2.314, 14.381], [-20.349, 0.0, 14.381], [-4.522, 2.314, 14.381], [-2.261, 0.0, 14.381], [-9.044, 2.314, 14.381], [-6.783, 0.0, 14.381], [-13.566, 2.314, 14.381], [-11.305, 0.0, 14.381], [-18.088, 2.314, 14.381], [-15.827, 0.0, 14.381], [-20.349, 2.314, 11.926], [-18.088, 0.0, 11.926], [-2.261, 2.314, 11.926], [0.0, 0.0, 11.926], [-6.783, 2.314, 11.926], [-4.522, 0.0, 11.926], [-11.305, 2.314, 11.926], [-9.044, 0.0, 11.926], [-15.827, 2.314, 11.926], [-13.566, 0.0, 11.926], [-18.088, 2.314, 9.487], [-15.827, 0.0, 9.487], [0.0, 2.314, 9.487], [-20.349, 0.0, 9.487], [-4.522, 2.314, 9.487], [-2.261, 0.0, 9.487], [-9.044, 2.314, 9.487], [-6.783, 0.0, 9.487], [-13.566, 2.314, 9.487], [-11.305, 0.0, 9.487], [-15.827, 2.314, 7.06], [-13.566, 0.0, 7.06], [-20.349, 2.314, 7.06], [-18.088, 0.0, 7.06], [-2.261, 2.314, 7.06], [0.0, 0.0, 7.06], [-6.783, 2.314, 7.06], [-4.522, 0.0, 7.06], [-11.305, 2.314, 7.06], [-9.044, 0.0, 7.06]]}}], "run_times": ["starting structure from the learned potential PET-MAD, 2 runs (64 to 74 atoms): 32 to 40 s each on 16 vCPUs (AMD EPYC, Intel Xeon).", "r²SCAN+rVV10 relaxation in our DFT code, 2 runs (64 to 74 atoms): 941 to 1,003 s each on 16 vCPUs (AMD EPYC).", "r²SCAN+rVV10 single point in our DFT code (64 atoms): 290 s on 16 vCPUs (AMD EPYC).", "r²SCAN+rVV10 single points on the whole and its two parts in our DFT code, 2 runs (64 to 74 atoms): 553 to 566 s each on 16 vCPUs (AMD EPYC, Intel Xeon).", "r²SCAN+rVV10 single point in our DFT code (74 atoms): 95 s on 60 vCPUs (AMD EPYC)."]}